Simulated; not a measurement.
{"formula": "Pd2MnSn", "space_group": "Fm-3m", "property": "relaxed structure and ground state", "method": {"name": "SCAN", "program": "VASP 6.6.1", "in_general": "The crystal is relaxed with density functional theory in VASP, a plane-wave PAW code, using SCAN, a meta-GGA functional, with spin. DFT starts from a learned potential's guess (PET-MAD or PET-OMat) where that lies near the starting structure, and from the starting structure too where the guess goes far. A few collinear magnetic orders are tried wherever a moment survives, and the relaxation keeps the starting symmetry unless such an order lowers it. All this is at 0 K, for perfectly ordered crystals, without zero-point energy, spin–orbit coupling, a Hubbard U or long-range dispersion forces. VASP gives the energies, forces and stresses, and our own optimiser moves the atoms and the cell, with the stress corrected for the finite cutoff."}, "values": {"volume_Å3_per_atom": 16.14, "density_g_per_cm3": 9.94, "formation_energy_eV_per_atom": -0.518, "band_gap_eV": 0.0, "magnetic_order": "ferromagnetic", "net_spin_moment_μB_per_formula_unit": 4.37, "largest_atomic_spin_moment_μB": 4.2}, "structure": {"cell": {"a": 6.368}, "sites": [["Pd", "8c", 0.25, 0.25, 0.25], ["Mn", "4a", 0, 0, 0], ["Sn", "4b", 0.5, 0.5, 0.5]], "relaxed_in": "SCAN", "starting_structure": "a measured one from the Crystallography Open Database", "before_relaxation": {"space_group": "Fm-3m", "cell": {"a": 6.383}, "sites": [["Pd", "8c", 0.25, 0.25, 0.25], ["Mn", "4a", 0, 0, 0], ["Sn", "4b", 0.5, 0.5, 0.5]]}}, "measured": ["Measured at an unlisted temperature: a = 6.383 Å (Physica Status Solidi, Sectio A: Applied Research 3, 959, 1970; COD 1538726). The relaxed volume is 0.7% smaller."], "notes_on_the_results": {"notes": ["Relaxed Pd₂MnSn: space group Fm-3m, 4 atoms in the primitive cell, 16.14 Å³ per atom, 9.94 g/cm³", "Neighbours: Pd has 4 Sn at 2.76 Å, 4 Mn at 2.76 Å and 6 Pd at 3.18 Å. Mn has 8 Pd at 2.76 Å and 6 Sn at 3.18 Å. Sn has 8 Pd at 2.76 Å and 6 Mn at 3.18 Å.", "Formation energy: −0.518 eV per atom, from fcc Pd (space group Fm-3m, ferromagnetic in SCAN, unlike the real metal), antiferromagnetic δ-Mn (space group Im-3m, not its usual form) and grey Sn (space group Fd-3m).", "Magnetism: ferromagnetic, with a net moment of 4.37 μB per formula unit (μ₀M = 0.789 T). The moments within atomic spheres, whose radii are about 0.4 of each atom's shortest bond and so grow with it, are Pd 0.08, Mn 4.20, Sn −0.03 μB.", "This is the lowest state found from five collinear starts. On the structure relaxed from parallel spins, rougher runs with fewer k-points give the states these energies in meV per Mn, by the share of Mn–Mn pairs that are opposed: parallel, 0; 1/4 at 4.50 Å and half at 6.37 Å, +23; 2/3 at 4.50 Å and 1/3 at 6.37 Å, +26; half at 4.50 Å and all at 6.37 Å, +35. With each relaxed and with the full k-points, the best other state of short period lies 35 meV per Mn higher. An order that turns over less often, as with two layers up and two down, or unevenly, as with one spin in four, lies closer to parallel spins, at +23 meV per Mn in the rougher runs, but isn't counted as the best other state. The list leaves out further states, from +58 up.", "Band gap (SCAN): none, so it is a metal. The density of states at the Fermi level, averaged over about 0.1 eV, is 0.37 per eV per atom. Its spin polarisation is 10%, in favour of the minority spin."]}, "run_times": {"this_calculation": ["VASP, SCAN single point, 6 runs (spin-polarised, light settings): from 86 s (4 atoms, 4×4×4 k-mesh) to 13 min (8 atoms, 256 k-points) on 4 vCPUs (AMD EPYC), summing to 33 min.", "VASP, SCAN single point, 3 runs (spin-polarised): from 7.6 min (8 atoms, 392 k-points) to 12 min (16 atoms, 128 k-points, light settings) on 16 vCPUs (Intel Xeon), summing to 30 min.", "The learned potential PET-OMat, finite-difference Hessian to precondition DFT's relaxation, 3 runs: from 7 s (4 atoms) to 12 s (8 atoms) on 4 vCPUs, summing to 27 s.", "VASP, SCAN relaxation, 3 runs (spin-polarised, 3 steps): from 5.5 min (4 atoms, 7×7×7 k-mesh) to 16 min (8 atoms, 196 k-points) on 16 vCPUs (AMD EPYC), summing to 30 min.", "VASP, SCAN single point with band energies (4 atoms, 12×12×12 k-mesh, bands at 72 k-points, spin-polarised): 8.3 min on 16 vCPUs (AMD EPYC).", "Together these used 21 vCPU-hours."]}}